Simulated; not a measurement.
{"formula": "NiAl2GeO6", "space_group": "R3", "property": "band gap", "method": {"name": "HSE06, without phonons or spin–orbit coupling", "program": "dft", "known_error": "In our tests on 44 magnetic insulators of 3d metals, HSE06 missed the measured gap, mostly an edge of absorption, by 0.7 eV on average, and was usually too wide."}, "notes": ["Whether the gap is direct is judged in the zone of the magnetic cell, which is twice as large as the crystal's primitive cell and folds its bands.", "Excitations within a partly filled d shell can absorb light far below this gap.", "The remaining notes are on the crystal's structure and ground state.", "r²SCAN+U can choose the wrong magnetic order, or give one to a crystal that really has none."], "caution": "The crystal's structure or ground state is in some doubt; see the notes after the results.", "structure": {"cell": {"a": 4.86, "c": 13.234}, "sites": [["Ni", "3a", 0, 0, 0], ["Al", "3a", 0, 0, 0.2059], ["Al", "3a", 0, 0, 0.7067], ["Ge", "3a", 0, 0, 0.5059], ["O", "9b", 0.0178, 0.3467, 0.7765], ["O", "9b", 0.0537, 0.6948, 0.2709]], "relaxed_in": "r²SCAN+U (U = 2.4 eV on Ni)", "starting_structure": "a calculated one from the Alexandria database"}, "values": {"band_gap_eV": 5.47, "gap_type": "indirect", "least_direct_gap_eV": 5.5, "sizes_of_the_largest_moments_within_atomic_spheres_μB": {"Ni": 1.7}}, "ground_state": {"method": "r²SCAN+U", "program": "dft", "energy_above_hull_meV_per_atom": 38, "band_gap_eV": 4.4, "magnetic_order": "antiferromagnetic", "kind_of_order_is_decided_in_this_method": false}, "notes_on_the_results": {"notes": ["The remaining notes are on the crystal's structure and ground state.", "The magnetic order is undecided, since the lowest states are too close to rank with confidence.", "The gap depends on the order: in r²SCAN+U and on the same k-points, another state, with a net moment of 2.0 μB per formula unit, has a gap that is 0.22 eV narrower."]}, "run_times": {"this_property": ["HSE06 single point with band energies (20 atoms, 32 k-points, bands at 5 k-points, spin-polarised): 4.2 min on 16 vCPUs (Intel Xeon)."]}}